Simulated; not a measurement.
{"formula": "Ca2Ge7O16", "space_group": "P-4b2", "property": "point defect", "of": {"defect": "interstitial Ge"}, "method": {"name": "r²SCAN supercell at one k-point, searched from several starting structures in PBEsol, relaxed in VASP, given its energies by single points in our DFT code, corrected for its size, and set against HSE06's band edges, with VASP's changes of energy in a larger supercell of 200 atoms", "program": "VASP 6.6.1 for the supercells' structures, with our DFT code for their energies, our DFT code for the band edges and the permittivity, and pydefect 0.10.1 for the correction", "known_error": "This sort of defect wasn't checked systematically, but donors' levels deeper than 0.1 eV were 0.4 eV from measured ones on average, and anion vacancies' 0.6 eV; formation energies were 0.5 eV off for Schottky and Frenkel pairs, nearly all in halides, and a like calculation of neutral oxygen vacancies was 0.8 eV off; those tests had no larger supercell. All those tests but the oxygen vacancies' had VASP's energies for the supercells, and not our DFT code's. The cells weren't relaxed again in our DFT code, which would usually change the energies only slightly. A capture's relaxation and emission peak are more sensitive to that."}, "notes": ["Charges from +4 to 0 were calculated, in a supercell of 100 atoms whose images lie 9.3 Å apart. There, at one mean-value k-point, away from Γ, VASP relaxed 52 defect structures with PBEsol, and then, with r²SCAN, the best at each charge that the defect held. A relaxation stops, often at its first step in the second functional, once it is predicted to gain under 4 meV more in the first or 8 meV in the second, and that gain is counted. One that runs out of steps may have up to 50 meV left. The size correction (after Kumagai and Oba) uses a static permittivity of 9.4 to 9.6 by axis.", "The remaining notes are on the crystal's structure and ground state.", "The gap in r²SCAN is typically 20 to 30% too narrow, by our tests."], "caution": "Some of these results are doubtful; see the notes after them.", "values": {"host_band_gap_eV": 5.05, "stable_charges": [4, 2, 0], "further_charges_may_be_stable": true, "transition_levels": [{"charges": "+4/+2", "above_valence_band_eV": 2.05, "below_conduction_band_eV": 3.01}, {"charges": "+2/0", "above_valence_band_eV": 3.66, "below_conduction_band_eV": 1.4}], "formation_energy_with_fermi_level_at_valence_band_top_eV": {"+4": -8.52, "+2": -4.43, "+1": -0.56, "0": 2.89}, "formation_energy_with_fermi_level_in_mid_gap_eV": 0.63, "growth_for_these_energies": {"favours_the_defect": "most", "chemical_potentials_from_elements_at_0_K_eV": {"Ge": 0.0}, "in_equilibrium_with": ["elemental Ge"]}, "opposite_growth": {"chemical_potentials_from_elements_at_0_K_eV": {"Ge": -3.25}, "in_equilibrium_with": ["O₂ gas at 1000 K and 1 bar", "solid GeO₂ from the Materials Project"], "adds_to_formation_energy_eV": 3.25}, "capture_of_a_carrier": {"charge_before": 0, "captures": "hole", "zero_phonon_line_eV": 3.44, "relaxation_energy_eV": 1.43, "mean_phonon_energy_meV": 49, "huang_rhys_factor": null, "classical_barrier_to_nonradiative_capture_eV": 0.7, "emission_peak_if_radiative_eV": 2.01, "emission_width_at_300_K_eV": 0.72}}, "structure": {"cell": {"a": 11.372, "c": 4.651}, "sites": [["Ca", "4g", 0.1648, 0.6648, 0], ["Ge", "2d", 0, 0.5, 0.5], ["Ge", "4g", 0.3664, 0.8664, 0], ["Ge", "8i", 0.0666, 0.1875, 0.4904], ["O", "8i", 0.001, 0.3833, 0.2519], ["O", "8i", 0.0279, 0.2806, 0.7759], ["O", "8i", 0.0678, 0.8598, 0.3387], ["O", "8i", 0.1698, 0.2343, 0.2311]], "relaxed_in": "r²SCAN", "starting_structure": "a measured one from the Crystallography Open Database"}, "ground_state": {"method": "r²SCAN", "program": "our DFT code", "energy_above_hull_meV_per_atom": 2, "magnetic_order": "none"}, "notes_on_the_results": {"notes": ["Aligned by the mean electrostatic potential, HSE06's valence-band top lies 0.85 eV below r²SCAN's, and its conduction-band bottom 0.35 eV above r²SCAN's, whose gap is 3.86 eV with the supercell's settings. Unless it is said below, a deep level stays put while those edges move, so its depth changes by that edge's shift.", "The formation energies and levels are from single points in our DFT code with r²SCAN, at the same k-point, on the structures that VASP relaxed: the perfect cell's and the defect's at charges of +4, +3, +2, +1 and 0. The elements' energies are our DFT code's too, as the chemical potentials are. The structures, the spins, the orbitals that decide which states count, the changes in the larger supercell and the relaxation that follows a capture are VASP's. So are r²SCAN's own gap and band edges above, and the energy by which the perfect crystal traps a carrier, which therefore compares only roughly with the energies here.", "With r²SCAN, VASP also relaxed the states that are stable or nearly so in a larger supercell, of 200 atoms whose images lie 14.7 Å apart, and corrected them likewise. That changed their energies by −0.21 eV at +4, −0.12 eV at +3, −0.03 eV at +2, −0.02 eV at +1 and −0.01 eV at 0. The results include those changes, while the structures, the relaxation that follows a capture and any other state's energy are the first cell's. Counting from the valence-band top, the first cell alone gave (+4/+2) at 1.96 eV; (+2/0) at 3.65 eV.", "The level (+4/+2) takes more than one electron at once (negative U), and there the charge +3 lies 1.27 eV higher. The level (+2/0) takes more than one electron at once (negative U), and there the charge +1 lies 0.21 eV higher.", "At a charge of +2, it has 4 O at 2.27 Å. At a charge of +4, it has 4 O at 1.82 Å. At a charge of 0, it has 1 O at 1.90 Å.", "These energies put the crystal 2 meV per atom above its competing phases of other formulas, which is within the functional's error, so it is taken as level with them, which narrows the chemical potentials' range or fixes them.", "At a charge of 0 the defect can capture a hole from the valence-band top, which frees 3.44 eV. The atoms then move, by 6.8 amu^½ Å in mass-weighted distance, and give 1.43 eV to phonons, so the emission peaks at 2.01 eV. Of that relaxation, 0.36 eV is the correction for the cell's size, mostly for the ions' polarisation beyond it. The motion and its forces are only those within the cell. By the forces that set off that motion, the phonons' mean energy is 49 meV, and so the Huang–Rhys factor is 30. That makes the band 0.62 eV wide at half its height in the cold, and 0.72 eV at 300 K. The two states' parabolas cross 0.70 eV up, which is the classical barrier to capture without light. Any error in HSE06's gap passes into these energies. This capture is at the level (+1/0), 3.44 eV above the valence-band top and 1.61 eV below the conduction-band bottom. That isn't among the levels above, since the state at a charge of +1 misses being stable by 0.21 eV where it comes nearest. In that state, with one unpaired electron and 44% of the atoms' spin on one Ge, it has 3 O at 2.09 to 2.55 Å. Stiff modes rule the phonons' mean energy, and far softer ones the atoms' motion, so that Huang–Rhys factor can't be trusted. The hole is taken from its band's edge, though by this method it first traps itself in this crystal, by 0.89 eV, which would lower the zero-phonon line by as much. In our tests in GaN, this method's emission peaks were 0.15 to 0.9 eV too low.", "At a charge of +4 at least one starting structure didn't settle, or rearranged the whole cell, and is left out. No run was made at a negative charge, since the search stops where PBEsol shows no level of the defect's own for more electrons, so such a state isn't ruled out.", "With the Fermi level at the valence-band top, the formation energy is −5.21 eV at a charge of +3. By these runs that charge is never stable.", "O₂ is taken as no richer than at 1000 K and 1 bar, and all else is at 0 K. With the Fermi level less than 2.21 eV above the valence-band top its energy is below zero, so it would form until it had pushed the Fermi level back.", "The size correction reaches 2.4 eV in the first supercell, so the energy at a charge of +4 is less sure. Each charge's spin was chosen at a k-point that splits degenerate levels, and in PBEsol unless another came close there, so a higher one may be the true one. Only its likeliest places were calculated, so a lower one may have been missed. Only the nearest neighbours are listed, so longer bonds may be left out. HSE06 often makes so wide a gap too narrow, by a few tenths of an eV or, in the widest, by over 2 eV, so levels may lie further from one edge or both than is given, and one just inside the true gap may be missed. The edges' error also passes into the formation energies of charged states, and of those with a shallow or localised carrier."]}, "run_times": {"this_property": ["Our DFT code, r²SCAN single point (50 atoms, 16 k-points): 20 s on 4 vCPUs (AMD EPYC).", "Our DFT code, HSE06 single point with band energies (50 atoms, 8 k-points, bands at 3 k-points): 2.9 min on 16 vCPUs (AMD EPYC).", "Our DFT code, r²SCAN single point with band energies (50 atoms, 32 k-points, bands at 4 k-points): 15 s on 16 vCPUs (AMD EPYC).", "Our DFT code, r²SCAN DFPT Γ-point phonons, permittivity and Born charges with their ground state (50 atoms, 16 k-points, further k-points of its own for the field's response): 3.5 min on 16 vCPUs (AMD EPYC).", "pydefect, finite-size charge corrections, 44 runs: 2 to 5 s each on 4 vCPUs (AMD EPYC), summing to 2.4 min.", "Our DFT code, r²SCAN single point, 6 runs (1 k-point): from 24 s (101 atoms, charged cell) to 79 s (101 atoms, spin-polarised, charged cell) on 4 vCPUs (Intel Xeon), summing to 4.5 min.", "Its runs, timed or not, include those on the perfect crystal, and any on an element, but not those behind its hull of competing phases."]}}